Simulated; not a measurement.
{"formula": "K3La(PO4)2", "space_group": "P2_1/m", "property": "electric field gradients and quadrupole couplings", "method": {"name": "r²SCAN", "program": "dft", "known_error": "In our tests on 74 crystals, 83 quadrupole couplings of various elements lay typically 10% from the measured ones, and within 25% four times in five, though small ones can be far off."}, "notes": ["The gradients are for atoms at rest. Vzz is the tensor's principal value of largest size. A coupling is the size of eQVzz/h, for the isotope's tabulated quadrupole moment Q (Stone, IAEA, INDC(NDS)-0833, 2021). A site's number counts its element's sites in the structure's order.", "The remaining notes are on the crystal's structure and ground state.", "The gap in r²SCAN is typically 20 to 30% too narrow, by our tests."], "structure": {"cell": {"a": 7.483, "b": 5.66, "c": 9.66, "beta": 90.86}, "sites": [["K", "2e", 0.0095, 0.25, 0.1898], ["K", "2e", 0.3003, 0.25, 0.9165], ["K", "2e", 0.8614, 0.25, 0.5956], ["La", "2e", 0.5081, 0.25, 0.2931], ["P", "2e", 0.2971, 0.25, 0.5749], ["P", "2e", 0.7394, 0.25, 0.9153], ["O", "2e", 0.2149, 0.25, 0.4268], ["O", "2e", 0.5027, 0.25, 0.5609], ["O", "2e", 0.6827, 0.25, 0.0689], ["O", "2e", 0.9419, 0.25, 0.9013], ["O", "4f", 0.2376, 0.0268, 0.6536], ["O", "4f", 0.3403, 0.5275, 0.1566]], "relaxed_in": "r²SCAN", "starting_structure": "a calculated one from the Materials Project"}, "values": {"sites": {"K1": {"Vzz_1e21_V_per_m2": -1.67, "asymmetry": 0.07, "isotope": "39K", "quadrupole_coupling_size_MHz": 2.44, "highest_NQR_line_MHz": 1.22}, "K2": {"Vzz_1e21_V_per_m2": 1.87, "asymmetry": 0.26, "isotope": "39K", "quadrupole_coupling_size_MHz": 2.73, "highest_NQR_line_MHz": 1.38}, "K3": {"Vzz_1e21_V_per_m2": -0.67, "asymmetry": 0.49, "isotope": "39K", "quadrupole_coupling_size_MHz": 0.984, "highest_NQR_line_MHz": 0.511}, "La": {"Vzz_1e21_V_per_m2": -11.7, "asymmetry": 0.61, "Vzz_axis": "at 42° to its shortest bond (to O)", "isotope": "139La", "quadrupole_coupling_size_MHz": 58.2, "highest_NQR_line_MHz": 12.0}, "P1": {"Vzz_1e21_V_per_m2": 0.37, "asymmetry": 0.01}, "P2": {"Vzz_1e21_V_per_m2": -1.89, "asymmetry": 0.29}, "O1": {"Vzz_1e21_V_per_m2": 7.26, "asymmetry": 0.21, "isotope": "17O", "quadrupole_coupling_size_MHz": 4.49, "highest_NQR_line_MHz": 1.34}, "O2": {"Vzz_1e21_V_per_m2": 7.18, "asymmetry": 0.04, "isotope": "17O", "quadrupole_coupling_size_MHz": 4.45, "highest_NQR_line_MHz": 1.33}, "O3": {"Vzz_1e21_V_per_m2": 8.78, "asymmetry": 0.06, "isotope": "17O", "quadrupole_coupling_size_MHz": 5.44, "highest_NQR_line_MHz": 1.63}, "O4": {"Vzz_1e21_V_per_m2": 7.68, "asymmetry": 0.03, "isotope": "17O", "quadrupole_coupling_size_MHz": 4.76, "highest_NQR_line_MHz": 1.43}, "O5": {"Vzz_1e21_V_per_m2": 7.58, "asymmetry": 0.19, "isotope": "17O", "quadrupole_coupling_size_MHz": 4.69, "highest_NQR_line_MHz": 1.4}, "O6": {"Vzz_1e21_V_per_m2": 8.3, "asymmetry": 0.08, "isotope": "17O", "quadrupole_coupling_size_MHz": 5.14, "highest_NQR_line_MHz": 1.54}}}, "ground_state": {"method": "r²SCAN", "program": "dft", "energy_above_hull_meV_per_atom": 0, "magnetic_order": "none"}, "run_times": {"this_property": ["r²SCAN single point with electric field gradients (28 atoms, 90 k-points): 12 s on 16 vCPUs (AMD EPYC)."]}}